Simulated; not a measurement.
{"material": "amorphous Si₅₆N₄₄ at 2.608 g/cm³", "family": "covalent amorphous films", "design": {"base": "Si", "second": "N", "second_percent": 44, "third": null, "third_percent": 0, "fourth": null, "fourth_percent": 0, "packing": 93}, "nominal_atomic_percent": {"N": 44.0, "Si": 56.0}, "method": "One cell of this glass, which learned potentials quenched from the melt and DFT then relaxed. One cell's values scatter about the glass's. Springs hindered gas molecules from forming while it was hot, and where there is Si they also hinder any O from bonding to C or H. The density is an input. So fast a quench leaves far more dangling bonds than a real film has, and the composition may really crystallise or unmix. VASP then calculated the cells in r²SCAN+rVV10 at one k-point, without spin. A learned potential proposes how the ions follow a strain or a field, and directions in which it slides are pinned. That can leave one cell's modulus a fifth too high. The moduli are Voigt's averages, an upper bound. Neighbours are counted within 0.4 Å of the sum of their covalent radii but not across four-membered rings, and their means are over the atoms other than hydrogen. The mean bond length averages each kind of bond's median, and leaves out bonds to hydrogen. The formation energy is from the elements' crystals and molecules, with no correction. The electrons' responses are plain r²SCAN's. The spectrum is of independent electrons on a finer mesh, with the empty bands raised by HSE06's shift. The index is at 633 nm, from ε∞ in a finite field, with that spectrum's dispersion.", "check_against_measurements": {"summary": "Against measurements on deposited films, at their measured densities, this method's mean error, and its root-mean-square error in a change, were: Young's modulus 15% high and 31% (9 cases, and 4 with no value); index 31% high and 76% (10 cases, and 7 with no value); dielectric constant κ 4% low and 23% (13 cases, and 1 with no value). Over amorphous materials of all sorts, they were 1% high and 2% for 50 bond lengths, and 1% high and 13% for 53 coordination numbers. The index did no better than predicting no change. No formation energy or thermal conductivity was compared.", "properties": {"Young's modulus": {"bar": "missed, with an error in a change of 31%, against a bar of 22% and 143% for predicting no change", "least_change_taken_as_resolved": "37%"}, "dielectric constant κ": {"bar": "missed, with an error in a change of 23%, against a bar of 15% and 40% for predicting no change", "least_change_taken_as_resolved": "27%"}, "mean bond length": {"bar": "missed, with an error in a change of 2.7% among films, against a bar of 2% and 22% for predicting no change", "least_change_taken_as_resolved": "4%"}, "mean coordination number": {"bar": "missed, with an error in a change of 13% (15% among films), against a bar of 10% and 69% for predicting no change", "least_change_taken_as_resolved": "17%"}}, "failed": {"refractive index": "an error in a change of 76%, against a bar of 3.5% and 18% for predicting no change"}}, "atoms_in_the_cell": {"N": 44, "Si": 56}, "density_g_per_cm3": 2.608, "youngs_modulus_gpa": 185.783, "mean_coordination": 3.54, "mean_bond_length_angstrom": 1.899, "formation_energy_ev_per_atom": -0.691, "pressure_gpa": -1.326, "bulk_modulus_gpa": 114.304, "shear_modulus_gpa": 75.576, "failures": [], "structure_from_the_learned_potential": {"cubic_cell_side_angstrom": 11.17, "positions_angstrom": {"N": [[3.255, 4.823, 7.23], [1.938, 0.309, 1.269], [4.102, 1.47, 2.847], [8.328, 3.107, 1.127], [5.545, 2.125, 0.541], [5.142, 4.058, 2.756], [1.82, 0.633, 5.813], [8.818, 10.199, 10.579], [3.288, 10.083, 3.305], [1.708, 4.865, 3.24], [5.821, 10.886, 9.691], [3.446, 1.366, 10.179], [10.587, 10.349, 6.441], [4.379, 6.004, 4.939], [4.592, 8.777, 5.287], [6.061, 10.267, 3.316], [3.605, 5.893, 1.312], [3.278, 2.067, 7.525], [6.576, 1.614, 4.175], [1.563, 3.428, 5.634], [10.534, 1.619, 5.261], [8.844, 10.947, 4.131], [4.623, 10.702, 0.927], [4.496, 0.373, 5.376], [11.014, 3.671, 1.6], [9.927, 6.44, 1.914], [1.585, 6.249, 5.582], [7.809, 1.528, 10.131], [7.544, 0.311, 1.581], [9.693, 9.445, 1.893], [2.92, 4.228, 9.809], [4.29, 3.14, 5.145], [10.277, 0.893, 1.582], [8.115, 0.899, 6.52], [1.699, 7.703, 2.813], [9.822, 5.149, 10.69], [0.423, 7.956, 7.577], [3.67, 10.258, 7.546], [0.497, 10.369, 3.657], [1.138, 1.978, 3.293], [2.775, 3.236, 1.214], [1.274, 5.694, 0.663], [3.365, 7.398, 7.264], [1.811, 9.022, 5.459]], "Si": [[8.869, 4.684, 7.393], [9.849, 6.114, 9.228], [2.093, 6.258, 2.159], [9.013, 6.199, 3.445], [3.185, 6.149, 6.169], [6.108, 10.1, 1.577], [6.741, 4.207, 6.337], [3.1, 3.359, 6.409], [9.787, 8.652, 10.059], [1.939, 9.082, 3.577], [6.529, 5.958, 0.023], [0.87, 6.918, 8.942], [9.747, 2.574, 1.981], [5.218, 5.566, 1.868], [3.438, 0.058, 2.072], [3.342, 0.562, 6.677], [4.426, 2.781, 1.811], [9.871, 4.797, 5.123], [3.384, 8.862, 6.526], [4.843, 1.696, 4.379], [4.677, 10.143, 4.339], [3.715, 2.745, 9.112], [9.924, 9.705, 3.549], [5.779, 3.781, 8.441], [10.815, 5.255, 0.915], [5.363, 10.028, 8.177], [1.41, 3.415, 2.358], [10.249, 9.063, 7.757], [5.46, 6.028, 9.15], [3.103, 5.699, 8.755], [0.846, 10.48, 5.504], [7.637, 11.066, 9.57], [9.383, 7.906, 1.089], [7.547, 2.234, 5.497], [7.046, 7.967, 1.155], [1.852, 1.447, 10.993], [5.14, 4.501, 4.484], [9.179, 10.819, 1.001], [7.842, 3.072, 9.201], [1.007, 1.954, 5.038], [9.668, 7.885, 4.911], [0.992, 4.869, 4.807], [9.471, 2.711, 4.337], [7.328, 0.264, 3.439], [7.44, 10.646, 7.282], [5.548, 7.316, 5.279], [9.502, 0.35, 5.699], [8.296, 4.391, 11.02], [7.249, 1.883, 0.579], [6.722, 6.87, 3.226], [8.253, 8.481, 6.779], [4.861, 0.66, 10.807], [6.179, 7.672, 7.622], [0.641, 0.579, 2.386], [0.663, 7.616, 5.911], [2.697, 4.742, 0.266]]}}, "structure_relaxed_by_dft": {"cubic_cell_side_angstrom": 11.17, "positions_angstrom": {"N": [[3.244, 4.828, 7.225], [1.932, 0.313, 1.262], [4.09, 1.467, 2.84], [8.323, 3.116, 1.125], [5.55, 2.12, 0.537], [5.135, 4.056, 2.747], [1.816, 0.634, 5.808], [8.848, 10.194, 10.584], [3.287, 10.067, 3.299], [1.709, 4.859, 3.247], [5.836, 10.903, 9.696], [3.448, 1.375, 10.183], [10.579, 10.371, 6.434], [4.383, 6.008, 4.939], [4.567, 8.772, 5.303], [6.053, 10.262, 3.316], [3.601, 5.897, 1.323], [3.266, 2.068, 7.534], [6.561, 1.614, 4.172], [1.556, 3.43, 5.628], [10.524, 1.619, 5.243], [8.834, 10.938, 4.137], [4.628, 10.704, 0.923], [4.481, 0.37, 5.376], [11.016, 3.657, 1.603], [9.894, 6.41, 1.923], [1.567, 6.253, 5.576], [7.825, 1.527, 10.119], [7.535, 0.297, 1.576], [9.69, 9.437, 1.897], [2.942, 4.25, 9.809], [4.288, 3.141, 5.15], [10.267, 0.894, 1.599], [8.102, 0.912, 6.527], [1.665, 7.704, 2.815], [9.83, 5.111, 10.687], [0.455, 8.008, 7.588], [3.666, 10.254, 7.562], [0.498, 10.368, 3.65], [1.131, 1.976, 3.292], [2.776, 3.238, 1.209], [1.266, 5.683, 0.682], [3.354, 7.38, 7.272], [1.802, 9.022, 5.463]], "Si": [[8.875, 4.713, 7.395], [9.957, 6.076, 9.214], [2.081, 6.256, 2.167], [8.998, 6.23, 3.464], [3.172, 6.147, 6.151], [6.1, 10.077, 1.575], [6.727, 4.193, 6.341], [3.089, 3.362, 6.411], [9.962, 8.532, 10.058], [1.935, 9.078, 3.584], [6.507, 5.989, 0.003], [0.884, 7.05, 9.051], [9.744, 2.573, 1.985], [5.218, 5.576, 1.874], [3.438, 0.05, 2.07], [3.333, 0.561, 6.683], [4.421, 2.775, 1.8], [9.864, 4.781, 5.112], [3.358, 8.856, 6.553], [4.825, 1.695, 4.378], [4.668, 10.137, 4.35], [3.72, 2.765, 9.118], [9.927, 9.696, 3.549], [5.782, 3.786, 8.443], [10.804, 5.241, 0.919], [5.372, 10.045, 8.173], [1.418, 3.415, 2.352], [10.304, 9.124, 7.798], [5.437, 6.033, 9.125], [3.066, 5.758, 8.735], [0.836, 10.487, 5.498], [7.676, 11.041, 9.581], [9.394, 7.897, 1.076], [7.541, 2.233, 5.482], [7.058, 7.969, 1.138], [1.819, 1.363, 10.933], [5.136, 4.497, 4.477], [9.184, 10.808, 0.989], [7.862, 3.06, 9.173], [1.0, 1.955, 5.036], [9.666, 7.9, 4.927], [0.978, 4.869, 4.803], [9.463, 2.705, 4.321], [7.324, 0.261, 3.439], [7.418, 10.651, 7.261], [5.54, 7.324, 5.276], [9.492, 0.356, 5.696], [8.279, 4.403, 11.014], [7.258, 1.875, 0.575], [6.707, 6.895, 3.219], [8.314, 8.489, 6.816], [4.866, 0.663, 10.804], [6.239, 7.655, 7.591], [0.637, 0.576, 2.385], [0.656, 7.62, 5.937], [2.694, 4.748, 0.265]]}}, "run_times": ["melt and quenches on learned NEPs in LAMMPS, and an anneal on PET-MAD-S 1.6, 6 runs (100 atoms): 4,778 to 4,847 s each on 4 vCPUs (AMD EPYC).", "r²SCAN+rVV10 relaxation in VASP, 6 runs (100 atoms): 322 to 794 s each on 16 vCPUs (AMD EPYC, Intel Xeon).", "r²SCAN response to a field in VASP, 4 runs (100 atoms): 1,231 to 2,166 s each on 16 vCPUs (AMD EPYC).", "r²SCAN+rVV10 force constants in VASP, 4 runs (100 atoms): 595 to 684 s each on 16 vCPUs (AMD EPYC).", "r²SCAN+rVV10 elastic constants in VASP, 6 runs (100 atoms): 564 to 804 s each on 16 vCPUs (AMD EPYC, Intel Xeon).", "HSE06 levels in VASP, 4 runs (100 atoms): 92 to 144 s each on 16 vCPUs (AMD EPYC).", "r²SCAN optical spectrum in VASP, 4 runs (100 atoms): 347 to 556 s each on 16 vCPUs (AMD EPYC).", "r²SCAN response to a field in VASP (again, by damped steps, as the Born charges had missed their sum rule) (100 atoms): 2,436 s on 16 vCPUs (Intel Xeon)."]}